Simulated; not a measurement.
{"formula": "CdTiO3", "space_group": "R-3", "property": "Seebeck coefficient against doping and temperature", "of": {"carriers": "holes"}, "method": {"name": "Boltzmann equation at a constant relaxation time, on r²SCAN's bands with spin–orbit coupling", "program": "The DFT code and BoltzTraP2 26.3.1", "known_error": "In our only tests with gaps over 1 eV in r²SCAN, on three oxides and TiCoSb, whose gaps reach 2.2 eV, it fell short of all 14 measured coefficients, typically by a third."}, "notes": ["BoltzTraP2 interpolated the bands from 320 k-points that symmetry leaves distinct, and misses further points near the edges by about 2 meV.", "Each mass is that of one parabolic band with as many holes and the same conductivity or Seebeck coefficient.", "The values without an axis are for grains of all orientations side by side.", "While one sign of carrier conducts, the coefficient depends on how the relaxation time changes with energy, and not on its length. The second set of values has scattering in proportion to the density of states, which in doped crystals missed measurements by more, nearly always falling short, and sometimes had the wrong sign.", "Doping only moves the Fermi level in the static crystal's bands, which is crude at 10²¹ per cm³. Phonon drag and polarons are left out, and whether the crystal can be so doped or so heated isn't calculated.", "The remaining notes are on the crystal's structure and ground state.", "In a wide-gap oxide of Ti, V, Nb, Ta, Mo or W, the gap in r²SCAN is typically 0 to 15% below the measured edge of absorption, by our tests."], "caution": "Some of these results are doubtful; see the notes after them.", "values": {"net_doping_per_cm3": [1e+18, 1e+19, 1e+20, 1e+21], "seebeck_coefficient_microvolt_per_K": {"300 K": [780, 581, 384, 193], "600 K": [842, 644, 445, 247], "900 K": [873, 674, 476, 278]}, "seebeck_coefficient_with_scattering_by_density_of_states_microvolt_per_K": {"300 K": [723, 525, 329, 147], "600 K": [810, 612, 414, 219], "900 K": [853, 655, 456, 260]}, "seebeck_coefficient_by_axis_microvolt_per_K": {"a": {"300 K": [780, 582, 384, 193], "600 K": [840, 642, 444, 246], "900 K": [868, 670, 472, 273]}, "c": {"300 K": [778, 580, 383, 193], "600 K": [845, 647, 449, 251], "900 K": [884, 686, 487, 290]}}, "conductivity_over_relaxation_time_1e18_per_ohm_m_s": {"300 K": [0.014, 0.14, 1.4, 13], "600 K": [0.01, 0.1, 1.0, 10], "900 K": [0.0083, 0.083, 0.82, 8.0]}, "conductivity_over_relaxation_time_by_axis_1e18_per_ohm_m_s": {"a": {"300 K": [0.015, 0.15, 1.5, 14], "600 K": [0.011, 0.11, 1.1, 11], "900 K": [0.0089, 0.089, 0.88, 8.5]}, "c": {"300 K": [0.011, 0.11, 1.1, 11], "600 K": [0.0087, 0.087, 0.86, 8.3], "900 K": [0.0071, 0.071, 0.7, 6.8]}}, "fermi_level_below_the_valence_band_top_eV": {"300 K": [-0.17, -0.11, -0.05, 0.02], "600 K": [-0.4, -0.28, -0.16, -0.04], "900 K": [-0.65, -0.47, -0.29, -0.11]}, "conductivity_mass_in_electron_masses": {"300 K": [2.0, 2.1, 2.1, 2.2], "600 K": [2.7, 2.7, 2.7, 2.8], "900 K": [3.4, 3.4, 3.4, 3.5]}, "seebeck_mass_in_electron_masses": {"300 K": [9.2, 9.2, 9.2, 9.0], "600 K": [7.4, 7.4, 7.4, 7.2], "900 K": [6.3, 6.3, 6.3, 6.1]}, "highest_power_factor_over_relaxation_time_1e10_W_per_m_K2_s": {"300 K": 48, "600 K": 61, "900 K": 61}, "doping_at_that_power_factor_per_cm3": {"300 K": 1e+21, "600 K": 1e+21, "900 K": 1e+21}, "seebeck_coefficient_at_that_power_factor_microvolt_per_K": {"300 K": 193, "600 K": 247, "900 K": 278}, "gap_of_these_bands_eV": 3.51}, "structure": {"cell": {"a": 5.247, "c": 14.866}, "sites": [["Cd", "6c", 0, 0, 0.1368], ["Ti", "6c", 0, 0, 0.3505], ["O", "18f", 0.0112, 0.3896, 0.9259]], "relaxed_in": "r²SCAN", "starting_structure": "a calculated one from the Materials Project"}, "ground_state": {"method": "r²SCAN", "program": "dft", "energy_above_hull_meV_per_atom": 0, "magnetic_order": "none"}, "notes_on_the_results": {"notes": ["The bands have a gap of 3.51 eV, against a gap of 3.51 eV without spin–orbit coupling.", "Within 0.3 eV of their top, the valence bands have maxima at a point near k = (0.51, −0.48, 0.45) (6 valleys), at a point near k = (0, 0, 0.57) (2 valleys, shared by 2 bands, 0.01 eV lower), at a point near k = (0.32, 0.19, 0.38) (6 valleys, 0.23 eV lower) and at a point near k = (0.19, −0.12, 0.02) (6 valleys, 0.30 eV lower). Here k is in the reciprocal axes of the conventional cell. Valleys with a barrier of under 15 meV between them count as one.", "The highest power factor is sought among the dopings of 10¹⁷ to 10²¹ per cm³ that give the coefficient the carriers' own sign, and leave the Fermi level within 0.5 eV of the gap. At 300, 600 and 900 K it is still rising at one of those limits."]}, "run_times": {"this_property": ["r²SCAN+SOC single point with band energies, 2 runs (10 atoms, 98 k-points): 10 s (bands at 60 k-points) and 26 s (bands at 300 k-points) on 16 vCPUs (AMD EPYC).", "BoltzTraP2, band interpolation and Boltzmann transport (10 atoms, 14 bands, 320 irreducible k-points): 8 s on 4 vCPUs (AMD EPYC).", "BoltzTraP2, band interpolation and search for valleys (10 atoms, 14 bands, 320 irreducible k-points): 2 s on 4 vCPUs (AMD EPYC).", "Together these used 10 vCPU-minutes."]}}